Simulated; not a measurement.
{"conductor": "IrAl (CsCl type)", "fault": "a fault with a vector of about [0.43 -0.36 0.5], which began as the Al-rich antiphase boundary on (2 1 0), with the vector 1/2[1 -1 1]", "series": ["Planar faults in IrAl (CsCl type)", "The Al-rich antiphase boundary on (2 1 0), with the vector 1/2[1 -1 1], in CsCl type conductors"], "method_of_the_energies": "Plane-wave PAW DFT in our DFT code, at 0 K, without vibrations or spin–orbit coupling. The periodic cell has 54 atoms, and two faults about 18 Å apart, which an inversion makes alike. r²SCAN relaxed its atoms (to 0.015 eV/Å, on a coarser mesh, and without the program's test for saddles) and its third vector. The energies are single points on a mesh of 608 k-points in the whole zone, in 2 layers along the normal, with a Gaussian smearing of 0.15 eV extrapolated to none, and with the search for lower electronic states on. Those in PBEsol and RPBE are on r²SCAN's structures, scaled evenly to each method's own bulk volume. The plane waves fade out smoothly around 570 eV in r²SCAN, 450 eV in PBEsol and 450 eV in RPBE. The fault's energy is the excess over the perfect crystal, on the same k-points in the plane, so that much of their error cancels. This fault is off the crystal's composition, so its energy depends on the chemical potential of Al. It's given at that of elemental Al, the highest possible, at which the compound needn't be stable. It rises by 0.80 J/m² for each eV by which that potential is lower.", "method_of_the_resistance": "Landauer transmission at zero bias between two semi-infinite perfect crystals, from plane-wave PAW DFT in our DFT code, in r²SCAN, PBEsol, LAK (the meta-GGA of Lebeda, Aschebrock and Kümmel) and PBEsol+SOC (with spin–orbit coupling), all on one structure. The junction's potential comes from a slab of 72 atoms, with about 15 Å or more of each crystal, k-points that span 38 Å or more, a Gaussian smearing of 0.1 eV and no search for lower electronic states. The program then solved that slab again with Fermi–Dirac occupations at 300 K, on k-points that it chose for an error of 2% in the resistance (992 inequivalent ones in r²SCAN, where the table of runs counts the first run's). Each crystal's potential comes from a bulk run of its own. The plane waves fade out smoothly around 570 eV in r²SCAN, 330 eV in PBEsol, 570 eV in LAK and 330 eV in PBEsol+SOC. The conductance per area, G, is averaged over the electrons' energies at 300 K, with the atoms at rest, and is summed over 1,541 inequivalent k-points in r²SCAN, which the program refined. With G₁ and G₂ the perfect crystals' ballistic conductances, the specific resistance is 1/G − (1/G₁ + 1/G₂)/2, a formula that takes the arriving electrons' directions to be randomised. 1 fΩ m² is 10⁻¹⁵ Ω m². The junction is one fault of the periodic cell, cut midway to the next on each side, and not relaxed again.", "structure_found_by": "The crystal above a plane was moved by the vector, which has a part along the normal, so that atomic layers are missing or doubled there. The plane's place was chosen to leave it Al-rich. r²SCAN relaxed that from a shaken start, in its smallest repeat. So it's the sharp fault, with no search for a wider or rebuilt one.", "tests": "For four faults in Cu, Ru and NiAl, a cell about 1.5 times as long, on finer meshes, changed the energy by under 1% and the resistance by under 3%. On 15 ordered grain boundaries in 11 conductors, 25 Å of each crystal in the slab changed the resistance by at most 0.5%. As a second code, SIESTA with TBtrans repeated 21 of our smaller general boundaries and faults in PBEsol, on the same structures and by the same formula. Of those, 9 had guests, and all were drawn at random. Our DFT code's whole resistance differed from SIESTA's by a median 0.9%, and by at most 19%.", "lab_check": "We found no usable measurement of the resistance of a boundary or fault in such a compound. On elemental metals' clean boundaries this method missed its lab check, as in earlier studies, since real polycrystals resisted up to several times as much. These energies haven't been compared with measurements.", "geometry": {"r²SCAN_lattice_constants_A": [2.994, 2.994, 2.994], "further_slide_as_it_relaxed_A": 0.5, "Al_atoms_beyond_the_formula's_per_nm2": 5.0}, "doubts": ["Some of these results are doubtful; see the notes after them."], "energy_at_the_chemical_potential_of_elemental_Al_J_m2": {"r²SCAN": 0.681, "PBEsol": 0.673, "RPBE": 0.581}, "resistance": {"r²SCAN": {"specific_resistance_fOhm_m2": 4.61, "conductance_per_fOhm_m2": 0.128, "perfect_crystal's_ballistic_conductance_per_fOhm_m2": 0.312, "percent_of_channels_reflected": 59.0, "program's_estimate_of_the_k_sum's_error_in_the_conductance_percent": 1.4}, "PBEsol": {"specific_resistance_fOhm_m2": 4.21, "conductance_per_fOhm_m2": 0.138, "perfect_crystal's_ballistic_conductance_per_fOhm_m2": 0.329, "percent_of_channels_reflected": 58.1, "program's_estimate_of_the_k_sum's_error_in_the_conductance_percent": 1.3}, "LAK": {"specific_resistance_fOhm_m2": 5.62, "conductance_per_fOhm_m2": 0.1092, "perfect_crystal's_ballistic_conductance_per_fOhm_m2": 0.283, "percent_of_channels_reflected": 61.4, "program's_estimate_of_the_k_sum's_error_in_the_conductance_percent": 1.4}, "PBEsol+SOC": {"specific_resistance_fOhm_m2": 5.61, "conductance_per_fOhm_m2": 0.1133, "perfect_crystal's_ballistic_conductance_per_fOhm_m2": 0.311, "percent_of_channels_reflected": 63.6, "program's_estimate_of_the_k_sum's_error_in_the_conductance_percent": 1.5}}, "its_range_across_methods_as_percent_of_their_mean": 28.2, "resistivity_that_one_such_fault_across_a_line_every_10_nm_would_add_uOhm_cm": {"r²SCAN": 46.1, "PBEsol": 42.1, "LAK": 56.2, "PBEsol+SOC": 56.1}, "copper_by_the_same_methods": {"of": "the mean of six asymmetric high-angle grain boundaries", "specific_resistance_fOhm_m2": {"r²SCAN": 0.185, "PBEsol": 0.184, "LAK": 0.19}, "this_one's_over_that": {"r²SCAN": 25, "PBEsol": 23, "LAK": 30}}, "the_fault": {"about": "In r²SCAN, against the perfect crystal with as many atoms, so that the excess volume and the changes in pairs include the change of composition. An atom is disturbed if its dozen or so nearest neighbours lie, as a root mean square, over 0.26 Å from their places on either side, where one of the wrong element counts as missing.", "repeat's_area_A2": 20.0, "excess_volume_A3_per_A2": 0.04, "disturbed_atoms_per_nm2": 39.9, "thickness_of_their_layer_A": 4.5, "change_in_pairs_within_2.79_A_per_nm2": {"Al–Al": 29.9, "Al–Ir": -29.9, "Ir–Ir": 0.0}, "shortest_distances_A": {"Al–Al": {"here": 2.6, "in_the_bulk": 2.99}, "Al–Ir": {"here": 2.42, "in_the_bulk": 2.59}, "Ir–Ir": {"here": 2.95, "in_the_bulk": 2.99}}, "roomiest_hole's_distance_to_its_atoms_A": {"here": 1.77, "in_the_bulk": 1.67}}, "structure": {"repeat_in_the_plane_A": [[2.9936, 0.0, 0.0], [0.0, 6.6939, 0.0]], "lower_crystal": {"fills_the_heights_below_A": -0.335, "vectors_A": [[-2.9936, 0.0, 0.0], [0.0, -6.6939, 0.0], [0.0, 2.6776, 1.3388]], "atoms_A": [["Ir", 0.0, 0.0, 0.0], ["Al", -1.497, 0.669, 2.008]]}, "atoms_between_A": [["Ir", 0.0, 0.0, 0.0], ["Al", 1.497, 4.686, 0.674], ["Ir", 0.0, 2.671, 1.339], ["Al", 1.497, 0.659, 2.011], ["Ir", 0.0, 5.353, 2.672], ["Al", 1.497, 3.339, 3.346], ["Ir", 0.0, 1.312, 4.029], ["Al", 1.497, 6.013, 4.724], ["Ir", 0.0, 4.014, 5.315], ["Al", 1.497, 1.971, 6.016], ["Ir", 0.0, 6.593, 6.82], ["Al", 1.496, 4.59, 7.377], ["Ir", 0.0, 2.641, 7.924], ["Al", 1.496, 0.905, 8.698], ["Al", 0.0, 5.602, 9.413], ["Ir", 1.496, 3.866, 10.188], ["Al", -0.001, 1.917, 10.734], ["Ir", 1.496, 6.608, 11.292], ["Al", -0.001, 4.536, 12.095], ["Ir", 1.496, 2.493, 12.797], ["Al", -0.001, 0.494, 13.387], ["Ir", 1.496, 5.195, 14.082], ["Al", -0.001, 3.168, 14.766], ["Ir", 1.496, 1.154, 15.439], ["Al", -0.001, 5.847, 16.1], ["Ir", 1.496, 3.836, 16.772], ["Al", -0.001, 1.821, 17.437], ["Ir", 1.496, 6.507, 18.111]], "upper_crystal": {"fills_the_heights_above_A": 18.446, "vectors_A": [[-2.9936, 0.0, 0.0], [0.0, -6.6939, 0.0], [0.0, 2.6776, 1.3388]], "atoms_A": [["Ir", 1.496, -0.187, 18.111], ["Al", -0.001, 0.482, 20.119]]}}, "notes_on_the_results": {"doubts": ["Its two sides slid by a further 0.5 Å, so its vector is now about [0.43 -0.36 0.5] in the conventional cell's three vectors, and its values aren't those of the ideal antiphase boundary."]}, "run_times": ["r²SCAN relaxation of the bulk, in our DFT code (2 atoms): 7 s on 16 vCPUs (AMD EPYC).", "r²SCAN relaxation of the faulted cell, in our DFT code (54 atoms): 110 s on 16 vCPUs (AMD EPYC).", "r²SCAN single points of the grains' perfect crystals, in our DFT code, 2 runs (2 atoms): 31 to 167 s each on 16 vCPUs (Intel Xeon, Intel Xeon 6975P-C).", "r²SCAN single point of the bicrystal, in our DFT code (54 atoms): 43 s on one H100.", "PBEsol relaxation of the bulk, in our DFT code (2 atoms): 7 s on one H200.", "PBEsol single point of the bicrystal, in our DFT code (54 atoms): 240 s on 32 vCPUs (AMD EPYC).", "PBEsol single points of the grains' perfect crystals, in our DFT code (2 atoms): 107 s on 16 vCPUs (Intel Xeon Platinum 8488C).", "RPBE relaxation of the bulk, in our DFT code (2 atoms): 13 s on one H200.", "RPBE single point of the bicrystal, in our DFT code (54 atoms): 515 s on 32 vCPUs (Intel Xeon).", "RPBE single points of the grains' perfect crystals, in our DFT code (2 atoms): 176 s on 16 vCPUs (Intel Xeon Platinum 8259CL).", "r²SCAN relaxation of the bulk, in our DFT code (1 atoms): 7 s on one H100.", "r²SCAN single point of elemental Al, in our DFT code (1 atoms): 7 s on one H200.", "PBEsol relaxation of the bulk, in our DFT code (1 atoms): 5 s on 16 vCPUs (AMD EPYC).", "PBEsol single point of elemental Al, in our DFT code (1 atoms): 6 s on 16 vCPUs (AMD EPYC).", "RPBE relaxation of the bulk, in our DFT code (1 atoms): 6 s on 16 vCPUs (AMD EPYC).", "RPBE single point of elemental Al, in our DFT code (1 atoms): 6 s on 16 vCPUs (AMD EPYC).", "r²SCAN transmission in our DFT code (72 atoms): 28,075 s on 32 vCPUs (AMD EPYC).", "PBEsol transmission in our DFT code (72 atoms): 8,066 s on 32 vCPUs (Intel Xeon).", "LAK transmission in our DFT code (72 atoms): 19,762 s on 32 vCPUs (AMD EPYC).", "PBEsol+SOC transmission in our DFT code (72 atoms): 1,968 s on one H100."]}